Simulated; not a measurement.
{"formula": "Cs2Tl2CaCl6", "space_group": "C2/m", "property": "electric field gradients and quadrupole couplings", "method": {"name": "r²SCAN+rVV10", "program": "dft", "known_error": "In our tests on 74 crystals, 83 quadrupole couplings of various elements lay typically 10% from the measured ones, and within 25% four times in five, though small ones can be far off."}, "notes": ["The gradients are for atoms at rest. Vzz is the tensor's principal value of largest size. A coupling is the size of eQVzz/h, for the isotope's tabulated quadrupole moment Q (Stone, IAEA, INDC(NDS)-0833, 2021). A site's number counts its element's sites in the structure's order.", "Spin–orbit coupling is left out, which can move the gradients at and beside Tl. In our tests it moved some heavy elements' by next to nothing, and Bi's in Bi₂Se₃ by over half.", "We haven't compared a gradient at Tl with measurement, so the known error doesn't cover it.", "The remaining notes are on the crystal's structure and ground state.", "Without spin–orbit coupling, the gap in r²SCAN+rVV10 of a halide of Tl or Pb is typically about 10% too narrow.", "With spin–orbit coupling a gap in r²SCAN+rVV10 is usually too narrow, so it needn't be nearer the real one than the gap without."], "caution": "Some of these results are doubtful; see the notes after them.", "structure": {"cell": {"a": 8.622, "b": 13.536, "c": 7.108, "beta": 111.61}, "sites": [["Cs", "4g", 0, 0.3483, 0], ["Tl", "4h", 0, 0.1805, 0.5], ["Ca", "2a", 0, 0, 0], ["Cl", "4i", 0.1741, 0, 0.7472], ["Cl", "8j", 0.211, 0.144, 0.2307]], "relaxed_in": "r²SCAN+rVV10", "starting_structure": "a calculated one from the Alexandria database"}, "values": {"sites": {"Cs": {"Vzz_1e21_V_per_m2": -5.77, "asymmetry": 0.94, "isotope": "133Cs", "quadrupole_coupling_size_MHz": 0.478, "highest_NQR_line_MHz": 0.093}, "Tl": {"Vzz_1e21_V_per_m2": 7.85, "asymmetry": 0.16}, "Ca": {"Vzz_1e21_V_per_m2": -0.15, "asymmetry": 0.45, "isotope": "43Ca", "quadrupole_coupling_size_MHz": 0.148, "highest_NQR_line_MHz": 0.031}, "Cl1": {"Vzz_1e21_V_per_m2": 2.18, "asymmetry": 0.34, "Vzz_axis": "along b", "isotope": "35Cl", "quadrupole_coupling_size_MHz": 4.31, "highest_NQR_line_MHz": 2.19}, "Cl2": {"Vzz_1e21_V_per_m2": -2.95, "asymmetry": 0.46, "Vzz_axis": "at 89° to its shortest bond (to Ca)", "isotope": "35Cl", "quadrupole_coupling_size_MHz": 5.84, "highest_NQR_line_MHz": 3.02}}}, "ground_state": {"method": "r²SCAN+rVV10", "program": "dft", "energy_above_hull_meV_per_atom": 76, "magnetic_order": "none"}, "notes_on_the_results": {"notes": ["By Löwdin's projections, Cl1's p orbital along the axis of Vzz holds 1.79 electrons, and the two across it 1.84 each on average; Cl2's p orbital along the axis of Vzz holds 1.87 electrons, and the two across it 1.82 each on average. These counts move charge from anions to cations, so they compare only between sites with like neighbours, and to about 0.03 electron. In our tests an imbalance of under 0.2 electron followed the gradient poorly.", "Where the asymmetry is near 1, Vzz's sign and axis say little."]}, "run_times": {"this_property": ["r²SCAN+rVV10 single point with electric field gradients (11 atoms, 120 k-points): 11 s on 16 vCPUs (Intel Xeon).", "r²SCAN+rVV10 single point (11 atoms, 120 k-points): 15 s on 16 vCPUs (Intel Xeon).", "Together these used 6.9 vCPU-minutes."]}}